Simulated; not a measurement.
{"formula": "Ni3Al", "space_group": "Pm-3m", "property": "the elastic constants, and the bulk, shear and Young's moduli, in a hybrid", "method": {"name": "small strains in a hybrid, starting from the crystal as relaxed in r²SCAN0", "program": "dft", "run_in": "r²SCAN0", "in_general": "The crystal is strained slightly along each independent direction, in the hybrid that relaxed it and its own magnetic order. Each cell's atoms are relaxed on a coarse k-mesh, and r²SCAN's change of stress on a fine one corrects for that, except in a magnetic or correlated insulator, or where a strain nearly closes r²SCAN's gap. The moduli are Hill's means at 0 K. The DFT code relaxes the crystal and each strained cell's atoms, and gives the stresses. Our own scripts combine them and fit the constants."}, "caution": "Some of these results are doubtful; see the notes after them.", "values": {"bulk_modulus_in_GPa": 192, "shear_modulus_in_GPa": 67, "Young's_modulus_in_GPa": 180}, "structure": {"cell": {"a": 3.522}, "sites": [["Ni", "3c", 0, 0.5, 0.5], ["Al", "1a", 0, 0, 0]], "relaxed_in": "r²SCAN0", "starting_structure": "a calculated one from the Materials Project"}, "notes_on_the_results": {"notes": ["The DFT code strained the relaxed crystal in r²SCAN0. Its largest moment is 0.62 μB. Its stresses are corrected for a coarse k-mesh by runs of r²SCAN. r²SCAN has next to no gap there, so a second coarse mesh checks that correction. With unscreened exchange a metal's shear constants may be further off. HSE06 is poor for d metals. In a magnetic alloy or element, r²SCAN0 has several states of the d orbitals, and one of lower symmetry may lie below this one. In our tests in HSE06 one did in four of eight such metals, by 0.04 to 0.21 eV per atom.", "Elastic constants in GPa (atoms relaxed under strains of about 2%): C₁₁ = 215, C₁₂ = 180, C₄₄ = 148.", "A polycrystal, by Hill's mean: bulk modulus 192 GPa, shear modulus 66.9 GPa, Young's modulus 180 GPa, Poisson's ratio 0.34. The crystal is so anisotropic that the mean is only a rough guide, since Reuss's and Voigt's bounds put the shear modulus between 37.8 and 96.0 GPa.", "With 686 k-points on the coarse mesh in place of 500, the bulk and shear moduli are 185 and 70.5 GPa, and single strains' stiffnesses move by up to 25%.", "Held at r²SCAN0's lattice and not its own, and with its atoms relaxed, r²SCAN gives a bulk modulus of 206 GPa and a shear modulus of 103 GPa."], "on_the_method": {"caveats": ["The DFT code strained the relaxed crystal in r²SCAN0. Its largest moment is 0.62 μB. Its stresses are corrected for a coarse k-mesh by runs of r²SCAN.", "With 686 k-points on the coarse mesh in place of 500, the bulk and shear moduli are 185 and 70.5 GPa, and single strains' stiffnesses move by up to 25%.", "r²SCAN has next to no gap there, so a second coarse mesh checks that correction. With unscreened exchange a metal's shear constants may be further off. HSE06 is poor for d metals. In a magnetic alloy or element, r²SCAN0 has several states of the d orbitals, and one of lower symmetry may lie below this one. In our tests in HSE06 one did in four of eight such metals, by 0.04 to 0.21 eV per atom."]}}, "run_times": {"this_calculation": ["r²SCAN relaxation in a fixed cell for the elastic constants, 6 runs (4 atoms, 21×21×21 k-mesh, spin-polarised, 1 step): 18 s to 2.0 min each on 16 vCPUs, summing to 7.0 min.", "r²SCAN0 relaxation in a fixed cell for the elastic constants, 3 runs (4 atoms, 500 k-points, spin-polarised, 1 step): 97 s to 3.5 min each on 16 vCPUs, summing to 7.1 min.", "r²SCAN single point for the elastic constants, 12 runs (4 atoms, spin-polarised): from 8 s (500 k-points) to 96 s (21×21×21 k-mesh) on 4 vCPUs (Intel Xeon), summing to 8.3 min.", "r²SCAN single point for the elastic constants, 4 runs (4 atoms, 21×21×21 k-mesh, spin-polarised): 55 to 79 s each on 16 vCPUs, summing to 4.7 min.", "r²SCAN0 single point for the elastic constants, 2 runs (4 atoms, 686 k-points, spin-polarised): 1.7 to 1.9 min each on 16 vCPUs (AMD EPYC).", "Together these used 6.5 vCPU-hours."]}}